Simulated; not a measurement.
{"formula": "In4Sn5", "space_group": "C2/m", "property": "optical response and colour of a metal", "method": {"name": "r²SCAN", "program": "dft", "known_error": "In our tests on 21 metals, its reflectance near 633 nm missed the measured one by 4 percentage points in the median, but by 19 to 28 in copper, TiN and AuAl₂, and in an earlier test by 38 in VN."}, "notes": ["The spectrum is that of independent particles, without local fields or spin–orbit coupling. The free electrons' damping isn't calculated, but taken as 0.1 eV. The transitions between bands are smeared by 0.1 eV, and their lifetimes, which would smooth peaks and dips, are left out.", "A reflectance is a flat surface's at normal incidence, and the colour is that of its mirror reflection in daylight. They and ε are means over polarisations. The film is free-standing and has that mean ε, and the sunlight is AM1.5G. The sphere is far smaller than the wavelength, and a value for a range is a mean over photon energy.", "The lowest plasmon is taken as the first energy at which ε₁ rises through zero with an ε₂ under 2, or under 5 if that zero is sharp. The strongest peak of energy loss can lie far higher. Over 8 eV ε₁ often grazes zero, so the plasmon can be many eV wide, and another zero could have counted. Its energy hasn't been tested against measurement.", "The remaining notes are on the crystal's structure and ground state.", "r²SCAN puts grey tin, the reference for Sn, about 0.1 eV per atom too far below white tin, the metal (against the real difference in Mehl et al., arXiv:2010.07168). So a metal's formation energy can be about 0.1 eV too high for each Sn atom, as our fit to measured intermetallics also finds, with a wide scatter. That changes its energy above the hull only where elemental Sn is a competing phase."], "caution": "The crystal's structure or ground state is in some doubt; see the notes after the results.", "values": {"unscreened_plasma_energy_of_free_electrons_eV": 7.8, "least_unscreened_plasma_energy_over_polarisations_eV": 5.47, "polarisation_of_plasmon_and_onset": "in the direction in which the crystal conducts best", "lowest_plasmon_eV": 12.45, "interband_onset_eV": null, "reflectance_percent": {"450 nm": 87, "550 nm": 86, "633 nm": 82, "650 nm": 81}, "permittivity_at_633_nm": {"ε1": -38, "ε2": 36}, "interband_ε2": {"0.5 eV": 145, "0.75 eV": 84, "1 eV": 54, "1.25 eV": 45, "1.5 eV": 42, "2 eV": 32, "3 eV": 6.2, "5 eV": 2.0}, "plasmonic_quality_−ε1/ε2_at_633_nm": 1.1, "colour_CIELAB": {"L*": 94, "a*": -1, "b*": -1, "C*": 2}, "sunlight_absorbed_by_an_opaque_piece_percent": 16, "daylight_through_a_10_nm_film_percent": 10, "width_of_hyperbolic_range_eV": 0.0, "absorption_of_a_small_sphere_in_water_um2_per_um3": {"400 to 700 nm": 4.6, "700 to 1350 nm": 1.9}, "mean_interband_ε2_from_800_to_2500_nm": 67}, "structure": {"cell": {"a": 9.802, "b": 5.491, "c": 9.091, "beta": 89.99}, "sites": [["In", "4i", -0.0004, 0, 0.6688], ["In", "4i", 0.334, 0, 0.6647], ["Sn", "2a", 0, 0, 0], ["Sn", "4i", 0.3329, 0, 0.3308], ["Sn", "4i", 0.3334, 0, 0.0055]], "relaxed_in": "r²SCAN", "starting_structure": "a calculated one from the Alexandria database"}, "ground_state": {"method": "r²SCAN", "program": "dft", "energy_above_hull_meV_per_atom": 70, "magnetic_order": "none"}, "notes_on_the_results": {"notes": ["The free electrons' plasma energy is 7.80 eV (8.8 along a, 8.7 along b and 5.5 along c). The plasmon is given for light polarised in the direction in which the crystal conducts best. With the transitions between bands, the lowest plasmon lies at 12.45 eV, where that polarisation's ε₁ rises through zero and ε₂, with the free electrons' part, is 0.14.", "Up to 8 eV, the mean ε₂ of the transitions between bands has local peaks of 2.7 at 4.7 eV and 2.6 at 5.5 eV. For light polarised in the direction in which the crystal conducts best, the ε₂ of the transitions between bands is already over 1 at 0.3 eV, the lowest energy that is looked at, so no onset is given. A clear window, in which it stays under 1 just above the plasmon, is looked for only where the plasmon lies under 5 eV.", "At 633 nm, depending on the polarisation, the reflectance runs from 79 to 85%, a contrast of 6 points.", "The absorption of a small sphere of it in water has no strong, clear peak between 0.5 and 5 eV, but rises to 161 μm² per μm³ by 5 eV. The sphere's plasmon needs ε₁ near −3.5 and a small ε₂.", "From 0.36 eV to 0.41 eV, ε₁ is negative for one polarisation and positive for another. But to count as hyperbolic it has to be larger in size than ε₂ in both, and no such range is 0.05 eV wide. Within that stretch it comes nearest at 0.40 eV, where ε is −453 + 205i along a and 7.1 + 302i along c.", "The remaining notes are on the crystal's structure and ground state.", "The crystal's relaxation moved far from the starting structure."]}, "run_times": {"this_property": ["r²SCAN single point with independent-particle optics (9 atoms, 256 k-points, 134 bands, k·p interpolation between the k-points): 4.7 min on 4 vCPUs (AMD EPYC)."]}}